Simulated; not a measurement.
{"formula": "Ti3V2B6", "space_group": "Cmmm", "property": "orbital make-up of the electronic states", "method": {"name": "r²SCAN, with Löwdin's projections of the states", "program": "our DFT code", "known_error": "In our tests on 61 crystals, our DFT code and VASP agreed within 0.05 eV on a centre and 1 point on a share nine times in ten, but another choice of orbitals often changes a share by 10 to 60% of itself, and typically moves a centre by 0.1 eV, or by 0.3 for an early metal's d and 0.7 for a metal's p."}, "notes": ["Our DFT code projects the states on free atoms' orbitals, made orthogonal by Löwdin's method, and our own script averages over energy, so counts and shares are approximate.", "A shell's centre is the mean energy of the middle 80% of its filled states, over all its element's atoms, and its marks are the means around their 10% and 90% points. Its count includes its share of the bonds, so a formally empty shell has one too.", "Energies are from the Fermi level, and states are counted down to −17 eV. A shell may have gaps between its marks, so its centre is a mean and needn't be a level. Weight in a distant band can pull a mark far out, and the centre too.", "Densities of states are of both spins, and are converged to about 5%, except beside narrow peaks and in dips. Those at the Fermi level are averaged over about 0.1 eV, so beside a steep edge they take in its tail.", "The rest of the states lies in shells that aren't named, such as most elements' outer s, or in no orbital, as between the atoms. Most metals' empty p shells aren't projected on, so their neighbours' counts and shares take in part of that weight."], "structure": {"cell": {"a": 3.008, "b": 21.74, "c": 3.162}, "sites": [["Ti", "2a", 0, 0, 0], ["Ti", "4i", 0, 0.3821, 0], ["V", "4j", 0, 0.1966, 0.5], ["B", "4i", 0, 0.2728, 0], ["B", "4j", 0, 0.0833, 0.5], ["B", "4j", 0, 0.4595, 0.5]], "relaxed_in": "r²SCAN", "starting_structure": "a calculated one from the Open Quantum Materials Database"}, "values": {"filled_shells": {"Ti 3d": {"electrons_per_atom": 2.9, "centre_eV": -2.3, "lower_mark_eV": -6.5, "upper_mark_eV": -0.5}, "V 3d": {"electrons_per_atom": 3.9, "centre_eV": -1.92, "lower_mark_eV": -5.2, "upper_mark_eV": -0.4}, "B 2p": {"electrons_per_atom": 2.6, "centre_eV": -4.13, "lower_mark_eV": -8.6, "upper_mark_eV": -1.8}}, "states_at_the_fermi_level_per_eV_per_atom": 0.4, "mean_states_per_eV_per_atom_in_ranges_from_the_fermi_level": {"−1.5 to 0 eV": 0.49, "−0.3 to 0 eV": 0.4, "0 to 0.3 eV": 0.31, "0 to 1.5 eV": 0.3}, "shares_at_the_fermi_level_percent": {"V 3d": 49, "Ti 3d": 40, "B 2p": 9, "the rest": 3}, "states_at_the_fermi_level_per_eV_per_atom_of_its_element": {"Ti 3d": 0.59, "V 3d": 1.07, "B 2p": 0.062}}, "ground_state": {"method": "r²SCAN", "program": "our DFT code", "energy_above_hull_meV_per_atom": 11, "magnetic_order": "none"}, "notes_on_the_results": {"notes": ["Within 1.5 eV of the Fermi level the density of states, per eV and atom and averaged over about 0.1 eV, is highest (0.72) at −0.95 eV. Within 1.5 eV of the Fermi level it is lowest (0.16) at +0.60 eV."]}, "run_times": {"this_property": ["Our DFT code, r²SCAN single point with density of states (11 atoms, 1,584 k-points, 10,164-point k-mesh for the density of states): 40 s on 16 vCPUs (AMD EPYC)."]}}